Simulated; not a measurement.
{"material": "amorphous TiO₂", "defect": "La in place of Ti", "method": "These results are calculated by density functional theory, in the hybrid HSE06 unless a key names another functional. The film is modelled by 6 periodic cells, with no surface, which were chosen from 8 for a low energy and a wide gap. First the learned potential PET-MAD-S 1.6 quenched them from the melt at about 50 K/ps, with springs to keep hot anions from pairing. r²SCAN then aged each by keeping whichever of over 100 local disturbances lowered it, and r²SCAN+rVV10 relaxed it to zero stress. Plain r²SCAN then relaxed its atoms once more. Each site is a random Ti atom of a cell. The film only relaxes about the defect, and isn't melted or annealed with it, so an impurity that was there during growth may be bonded otherwise. Our plane-wave PAW DFT code relaxed each charge at fixed volume and spin, first in r²SCAN (500 eV) from distorted starts and from the neighbouring charges' structures, and then in HSE06 (450 eV) from the best of those, at Γ. Spin–orbit coupling and zero-point motion are left out. Charged cells have Kumagai and Oba's correction, and vertical levels that of Gake et al., both in our own code, with the film's dielectric constants from perturbation theory in r²SCAN, at Γ in one to three of its cells.", "known_error": "In our tests, mostly on vacancies, H and main-group guests in oxides and nitrides, a site's thermodynamic level in HSE06 moved by 0.05 eV in VASP at the same structures (root mean square), by 0.2 in a cell four times as large, and by 0.2 with 60% more starts, which moved a mean of six sites by 0.1. Most hardly moved, and a few by 1 eV or more. Those starts moved HSE06's vertical levels by 0.4 eV, and formation energies in both HSE06 and r²SCAN by 0.2, apart from two sites in Si₃N₄. Where we compared them, HSE06's gaps of such cells lay from about 1.5 eV under measured ones (SiO₂ and AlN) to about 1 over (Nb₂O₅), so whether a level near an edge is in a real film's gap isn't settled.", "check_against_measurements": "In HSE06, eleven vertical levels in amorphous oxides were 0.9 eV from measured absorption, photoemission and detrapping energies (root mean square), which misses our bar of 0.6, though an absorption also has the attraction that these leave out. The error in a change was 1.2 eV, against 2.1 for predicting none. HSE06's thermodynamic levels in two silicate glasses failed against redox potentials in melts: under 80% of pairs were in order, and changes were worse than predicting none. A melt compensates each charge and these cells don't, and the errors follow the defect's charge, by about 1 eV for each unit.", "definitions": "A level is the Fermi level at which two relaxed charges are equal in energy, whatever barrier lies between them. A vertical level keeps the atoms of its first charge, and has no attraction between electron and hole. Each method's edges are its own highest filled and lowest empty levels of the same cell with nothing added. They can be tail states, and they and the film's own traps can lie on the miscoordinated atoms that a fast quench leaves. U is the level at which a charge gains an electron less that at which it loses one. It is given only at sites where every carrier is on or beside the defect, and the spin on the La changes in both steps with no bond between anions made or broken, so its mean needn't be the difference of the mean levels. A carrier counts as spread if under about half of it lies in a sphere of 15 atoms' volume. So small a cell can't hold a shallow, hydrogen-like state. A state with no unpaired electron is spin-restricted. Each method has its own state of each charge, which is the lowest that it found, except that one with a spread carrier has to be 0.7 eV lower to count, and one with a carrier trapped elsewhere 0.5 eV. Charges that weren't tried can be lower, as the film itself can trap further carriers. A bond is any contact within 0.45 Å of the covalent radii's sum that no third atom bridges at over 80°. Formation energies have the Fermi level at the method's own valence edge, and exchange atoms with double hcp La and ω-Ti. They leave out what the glass itself gained, where undoing the defect shows a gain. If the La held all the change, its formal valence would be the charge plus 4. An atom's spin or share is that in its Voronoi cell.", "charges_tried": ["0", "−1"], "site": "3 of 6", "place_angstrom": [9.58, 9.05, 6.4], "bonds_of_the_Ti_that_was_there_in_r2scan": "O at 1.91, O at 1.92, O at 1.93, O at 1.93, O at 1.97, O at 2.04 Å", "the_host_cells_atoms_by_number_of_bonds_in_r2scan": {"O": {"2": 15, "3": 51, "4": 6}, "Ti": {"5": 11, "6": 23, "7": 2}}, "structure_before_relaxing_made_from_the_r2scan_host": {"lattice_angstrom": [[10.487, 0.106, 0.014], [0.114, 10.981, 0.241], [0.017, 0.239, 10.713]], "positions_angstrom": {"O1": [6.76, 10.45, 10.22], "O2": [5.53, 4.83, 2.28], "O3": [4.77, 5.55, 10.15], "O4": [4.25, 8.07, 8.54], "O5": [6.57, 1.28, 1.33], "O6": [2.35, 3.66, 6.35], "O7": [2.44, 10.53, 4.53], "O8": [7.01, 5.62, 9.1], "O9": [0.89, 9.74, 0.11], "O10": [2.96, 9.18, 2.09], "O11": [5.14, 6.14, 7.32], "O12": [2.54, 11.28, 7.85], "O13": [1.26, 11.02, 2.43], "O14": [10.51, 5.24, 1.99], "O15": [5.25, 8.4, 5.93], "O16": [8.03, 5.24, 6.68], "O17": [10.33, 3.77, 10.89], "O18": [1.51, 1.32, -0.18], "O19": [10.34, 4.93, 7.31], "O20": [3.52, 6.74, 1.22], "O21": [10.3, 7.32, 6.8], "O22": [0.78, 2.41, 7.95], "O23": [7.03, 9.34, 4.1], "O24": [3.74, 6.77, 4.85], "O25": [6.07, 3.58, 7.82], "O26": [4.7, 3.18, 0.64], "O27": [0.74, 2.7, 3.22], "O28": [9.84, 6.08, 9.46], "O29": [2.83, 9.12, 6.83], "O30": [0.33, 7.08, 0.6], "O31": [8.21, 10.33, 1.95], "O32": [8.21, 3.77, 2.57], "O33": [4.35, 1.87, 6.59], "O34": [9.52, 1.55, 1.7], "O35": [2.28, 6.34, 6.64], "O36": [9.49, 0.78, 10.05], "O37": [1.32, 7.17, 3.48], "O38": [3.7, 0.89, 0.93], "O39": [1.83, 5.41, 9.43], "O40": [3.73, 10.24, 10.18], "O41": [3.15, 4.97, 3.31], "O42": [10.23, 10.97, 6.58], "O43": [1.46, 1.49, 5.5], "O44": [0.58, 9.13, 5.17], "O45": [6.75, 1.93, 5.93], "O46": [3.51, 2.12, 3.72], "O47": [2.32, 4.02, 0.86], "O48": [6.95, 8.31, 8.52], "O49": [8.75, 9.08, 10.48], "O50": [0.47, 4.95, 4.96], "O51": [6.54, 6.06, 4.81], "O52": [5.69, 9.83, 1.75], "O53": [7.14, 3.56, 0.11], "O54": [5.52, 7.39, 3.0], "O55": [8.14, 7.61, 2.1], "O56": [1.34, 7.93, 8.83], "O57": [5.59, 1.83, 9.49], "O58": [9.43, 2.62, 5.8], "O59": [5.1, 4.12, 5.14], "O60": [5.49, 11.17, 4.68], "O61": [5.88, 7.73, 0.26], "O62": [5.42, 10.62, 7.65], "O63": [3.34, 3.02, 9.01], "O64": [6.24, 2.22, 3.41], "O65": [7.73, 0.83, 7.91], "O66": [9.6, 9.26, 8.29], "O67": [8.37, 7.79, 5.57], "O68": [8.86, 3.25, 8.81], "O69": [8.22, 0.63, 4.18], "O70": [10.38, 9.05, 2.5], "O71": [9.11, 6.4, 3.88], "O72": [7.87, 10.01, 6.6], "Ti73": [10.1, 7.09, 2.41], "Ti74": [6.88, 0.27, 3.06], "Ti75": [0.61, 5.41, 10.81], "Ti76": [2.98, 2.71, 10.76], "Ti77": [8.49, 1.1, 5.98], "Ti78": [5.48, 0.38, 0.22], "Ti79": [4.95, 5.67, 3.89], "Ti80": [7.42, 7.51, 3.91], "Ti81": [9.43, 6.11, 5.74], "Ti82": [3.8, 7.49, 6.71], "Ti83": [4.58, 8.16, 1.65], "Ti84": [1.9, 1.37, 3.67], "Ti85": [1.07, 6.27, 8.04], "Ti86": [3.83, 9.94, 8.34], "Ti87": [7.85, 9.9, 8.75], "Ti88": [0.51, 3.39, 6.18], "Ti89": [2.47, 10.56, 0.81], "Ti90": [1.44, 9.22, 3.44], "Ti91": [6.04, 1.59, 7.64], "Ti92": [1.59, 10.61, 6.23], "Ti93": [5.01, 2.14, 4.78], "Ti94": [0.11, 8.61, 9.93], "Ti95": [6.15, 4.94, 6.49], "Ti96": [5.8, 7.1, 9.22], "Ti97": [2.7, 2.28, 7.46], "Ti98": [3.92, 4.97, 1.14], "Ti99": [9.79, -0.08, 1.13], "Ti100": [6.17, 9.84, 5.77], "Ti101": [9.91, 3.35, 2.09], "Ti102": [5.78, 3.96, 9.72], "Ti103": [6.61, 3.27, 1.87], "Ti104": [2.11, 5.84, 4.5], "Ti105": [8.69, 4.97, 8.52], "Ti106": [7.34, 8.94, 0.95], "Ti107": [10.29, 2.3, 9.58], "La108": [9.58, 9.05, 6.4]}}, "gap_in_hse06_ev": 4.27, "gap_in_r2scan_ev": 3.01, "levels": [{"charges": "0/−1", "above_valence_edge_in_hse06_ev": 1.11, "below_conduction_edge_in_hse06_ev": 3.16, "above_valence_edge_in_r2scan_ev": 0.5, "notes_on_hse06": ["Here the spin changes on the atoms beside the La, and hardly on the La itself."]}], "vertical_levels": [{"from_charge": "0", "to_charge": "−1", "above_valence_edge_in_hse06_ev": 2.91, "below_conduction_edge_in_hse06_ev": 1.36}], "states_in_hse06": [{"charge": "0", "unpaired_electrons": 1, "carriers": "on or beside the defect", "lowest_of_the_charges_tried_at_fermi_levels": "below 1.11 eV", "formation_energy_in_r2scan_ev": 1.83, "bonds_of_the_added_La": "O at 2.35, O at 2.39, O at 2.43, O at 2.48, O at 2.51, O at 2.53, O at 2.54, O at 2.62, O at 2.85 Å", "atoms_with_most_spin": [{"atom": "O71", "spin": 0.61, "from_the_added_atom_angstrom": 2.5, "bonds": "Ti at 1.94, Ti at 1.99, La at 2.51 Å"}, {"atom": "O67", "spin": 0.3, "from_the_added_atom_angstrom": 2.3, "bonds": "Ti at 1.90, Ti at 1.92, La at 2.35 Å"}, {"atom": "O37", "spin": 0.11, "from_the_added_atom_angstrom": 3.8, "bonds": "Ti at 1.85, Ti at 1.99, Ti at 2.01 Å"}], "other_minima": [{"uncorrected_energy_over_this_in_hse06_ev": 0.62, "unpaired_electrons": 1, "carriers": "some trapped elsewhere in the film"}], "unpaired_electrons_tried_in_either_method": [1], "starts": {"HSE06": 3, "r²SCAN": 14}, "largest_force_ev_per_angstrom": 0.021, "relaxed_positions_of_atoms_that_moved_over_0.15_angstrom": {"O1": [7.02, 10.29, 10.29], "O4": [4.27, 8.09, 8.38], "O7": [1.5, 10.4, 4.69], "O9": [0.91, 9.8, 0.29], "O12": [2.54, 11.35, 8.13], "O13": [1.56, 11.2, 2.37], "O14": [10.04, 5.35, 1.9], "O15": [5.29, 8.26, 5.62], "O17": [10.36, 3.66, 11.03], "O18": [1.65, 1.33, -0.29], "O20": [3.51, 6.79, 0.9], "O21": [10.21, 7.45, 6.7], "O24": [3.7, 6.16, 5.11], "O27": [0.72, 2.8, 3.36], "O29": [2.91, 9.36, 6.81], "O30": [0.66, 6.97, 0.51], "O32": [8.14, 3.62, 2.62], "O34": [9.6, 1.49, 2.02], "O35": [2.34, 6.5, 7.03], "O36": [9.56, 0.92, 10.3], "O37": [1.29, 7.13, 2.83], "O38": [3.84, 0.9, 0.82], "O39": [1.66, 5.4, 9.35], "O40": [3.85, 10.11, 10.27], "O41": [3.09, 5.15, 3.01], "O43": [1.57, 1.54, 5.68], "O44": [2.28, 7.98, 4.77], "O46": [3.38, 1.89, 3.76], "O49": [9.11, 8.49, 11.32], "O50": [0.63, 5.08, 4.99], "O51": [6.35, 5.86, 4.74], "O54": [5.1, 7.29, 3.01], "O55": [7.8, 7.5, 2.49], "O56": [1.22, 8.13, 8.82], "O57": [5.65, 1.67, 9.48], "O59": [5.06, 3.88, 5.14], "O63": [3.51, 3.09, 9.02], "O64": [6.13, 2.07, 3.36], "O66": [9.37, 9.5, 8.93], "O67": [8.13, 7.37, 5.25], "O70": [10.46, 9.27, 2.78], "O71": [9.8, 7.03, 4.06], "Ti73": [9.94, 7.18, 2.08], "Ti78": [5.59, 0.25, 0.19], "Ti79": [4.77, 5.26, 3.92], "Ti80": [6.73, 7.57, 3.99], "Ti82": [3.65, 7.59, 6.49], "Ti83": [4.54, 8.1, 1.48], "Ti84": [1.7, 1.33, 3.73], "Ti85": [0.94, 6.49, 8.06], "Ti87": [7.75, 9.92, 8.54], "Ti88": [0.6, 3.48, 6.27], "Ti89": [2.53, 10.7, 0.77], "Ti90": [1.76, 9.02, 3.32], "Ti92": [1.52, 10.82, 6.57], "Ti93": [4.93, 1.99, 4.77], "Ti94": [0.13, 8.69, 10.1], "Ti99": [9.85, -0.07, 1.33], "Ti100": [6.03, 9.84, 5.88], "Ti104": [2.02, 6.13, 4.21], "Ti106": [7.37, 8.8, 1.04], "La108": [9.42, 9.32, 5.03]}}, {"charge": "−1", "unpaired_electrons": 0, "lowest_of_the_charges_tried_at_fermi_levels": "above 1.11 eV", "formation_energy_in_r2scan_ev": 2.33, "correction_included_in_hse06_ev": -0.15, "bonds_of_the_added_La": "O at 2.32, O at 2.40, O at 2.43, O at 2.45, O at 2.52, O at 2.58, O at 2.58, O at 2.71, O at 2.76 Å", "other_minima": [{"uncorrected_energy_over_this_in_hse06_ev": 0.31, "unpaired_electrons": 0}], "unpaired_electrons_tried_in_either_method": [0], "starts": {"HSE06": 2, "r²SCAN": 11}, "largest_force_ev_per_angstrom": 0.038, "relaxed_positions_of_atoms_that_moved_over_0.15_angstrom": {"O1": [7.03, 10.3, 10.29], "O6": [2.39, 3.74, 6.53], "O7": [1.99, 10.56, 4.61], "O9": [0.96, 9.75, 0.26], "O10": [3.14, 9.33, 2.02], "O12": [2.6, 11.32, 8.05], "O13": [1.48, 11.21, 2.33], "O14": [10.12, 5.34, 1.85], "O15": [5.33, 8.27, 5.66], "O16": [7.95, 5.1, 6.57], "O17": [10.34, 3.64, 10.99], "O18": [1.66, 1.33, -0.32], "O20": [3.54, 6.83, 0.86], "O21": [10.14, 7.32, 6.66], "O24": [3.46, 6.5, 4.97], "O28": [9.69, 5.99, 9.44], "O29": [3.02, 9.26, 6.8], "O30": [0.63, 6.92, 0.4], "O34": [9.5, 1.53, 1.98], "O35": [2.35, 6.5, 7.04], "O36": [9.59, 0.88, 10.27], "O37": [1.49, 7.31, 2.55], "O38": [3.84, 0.92, 0.83], "O39": [1.63, 5.33, 9.27], "O40": [3.88, 10.16, 10.24], "O41": [2.97, 5.22, 2.97], "O42": [10.4, 10.78, 6.52], "O43": [1.59, 1.6, 5.63], "O44": [1.58, 8.17, 4.77], "O49": [9.14, 8.52, 11.33], "O51": [6.21, 5.86, 4.74], "O54": [5.07, 7.33, 3.01], "O55": [7.83, 7.53, 2.54], "O56": [1.16, 8.08, 8.74], "O57": [5.67, 1.68, 9.48], "O58": [9.52, 2.53, 5.89], "O59": [4.88, 3.96, 5.16], "O61": [6.03, 7.66, 0.28], "O63": [3.54, 3.1, 9.03], "O66": [9.37, 9.53, 8.9], "O67": [8.07, 7.29, 5.24], "O70": [10.4, 9.37, 2.8], "O71": [10.08, 6.88, 3.97], "Ti73": [10.04, 7.17, 2.08], "Ti75": [0.55, 5.36, 10.67], "Ti78": [5.61, 0.26, 0.2], "Ti79": [4.53, 5.4, 3.95], "Ti80": [6.74, 7.55, 4.05], "Ti83": [4.55, 8.14, 1.5], "Ti85": [0.89, 6.43, 8.0], "Ti87": [7.74, 9.93, 8.55], "Ti89": [2.55, 10.71, 0.72], "Ti90": [1.7, 9.2, 3.22], "Ti92": [1.67, 10.78, 6.45], "Ti99": [9.84, -0.02, 1.31], "Ti104": [1.66, 6.4, 4.12], "Ti106": [7.42, 8.8, 1.1], "La108": [9.46, 9.14, 5.05]}}]}